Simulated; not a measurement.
{"formula": "BaP", "space_group": "P-62m", "property": "Raman spectrum", "method": {"name": "harmonic modes at Γ, from force constants by displacements in r²SCAN+rVV10, and Born charges and Raman tensors by perturbation theory in r²SCAN, with Placzek's formula for a powder's areas at 532 nm and 300 K, off resonance", "program": "The DFT code, with our own scripts for the modes, their symmetries and their areas", "known_error": "In our tests on 40 insulators, half of 110 measured Raman lines were met within 1.4%, and nine in ten within 7%; the line of largest area was the one that is measured strongest in 8 of 10 crystals (whose spectra we took from memory), and no efficiency was set against a measured one."}, "notes": ["Strongest means of largest area. Widths aren't calculated, and a narrow line may stand taller.", "Only a few kinds of bond are examined in naming a mode's motion, so it may also stretch others.", "Polar modes are given at their transverse frequencies, with only the Raman area that is scattered within about 15 cm⁻¹ of those. Their longitudinal and oblique waves scatter at other frequencies, and are left out of the lines, the total and the shares.", "Stability away from Γ wasn't calculated."], "caution": "Some of these results are doubtful; see the notes after them.", "values": {"lines_allowed_by_symmetry": 15, "strongest_line_cm-1": 73, "strongest_line_percent_of_area": 32, "strongest_line_efficiency_1e-9_per_cm_per_sr": 2600, "total_efficiency_1e-9_per_cm_per_sr": 8000, "lines": [{"frequency_cm-1": 73, "symmetry": "E″", "area_percent_of_strongest": 100, "kinetic_energy_and_motion": "Ba 91%"}, {"frequency_cm-1": 78, "symmetry": "E″", "area_percent_of_strongest": 11, "kinetic_energy_and_motion": "Ba 96%"}, {"frequency_cm-1": 78, "symmetry": "E′", "area_percent_of_strongest": 26, "kinetic_energy_and_motion": "Ba 98%"}, {"frequency_cm-1": 84, "symmetry": "A1′", "area_percent_of_strongest": 61, "kinetic_energy_and_motion": "Ba 100%"}, {"frequency_cm-1": 93, "symmetry": "E′", "area_percent_of_strongest": "<1", "kinetic_energy_and_motion": "Ba 94%"}, {"frequency_cm-1": 95, "symmetry": "E′", "area_percent_of_strongest": 4, "kinetic_energy_and_motion": "Ba 92%"}, {"frequency_cm-1": 119, "symmetry": "A1′", "area_percent_of_strongest": 5, "kinetic_energy_and_motion": "Ba 100%"}, {"frequency_cm-1": 138, "symmetry": "E″", "area_percent_of_strongest": 45, "kinetic_energy_and_motion": "P 94%; turns P₂ groups"}, {"frequency_cm-1": 179, "symmetry": "E″", "area_percent_of_strongest": 12, "kinetic_energy_and_motion": "P 96%; turns P₂ groups"}, {"frequency_cm-1": 184, "symmetry": "E′", "area_percent_of_strongest": "<1", "kinetic_energy_and_motion": "P 86%; shifts P₂ groups"}, {"frequency_cm-1": 189, "symmetry": "E″", "area_percent_of_strongest": 2, "kinetic_energy_and_motion": "P 98%; turns P₂ groups"}, {"frequency_cm-1": 199, "symmetry": "E′", "area_percent_of_strongest": 1, "kinetic_energy_and_motion": "P 90%; shifts P₂ groups"}, {"frequency_cm-1": 204, "symmetry": "E′", "area_percent_of_strongest": "<1", "kinetic_energy_and_motion": "P 90%; shifts P₂ groups"}, {"frequency_cm-1": 373, "symmetry": "A1′", "area_percent_of_strongest": 21, "kinetic_energy_and_motion": "P 100%; stretches P–P"}, {"frequency_cm-1": 437, "symmetry": "A1′", "area_percent_of_strongest": 21, "kinetic_energy_and_motion": "P 100%; stretches P–P"}], "optical_modes_by_where_symmetry_allows_them": {"Raman": "4A1′ + 5E″", "infrared": "3A2″", "Raman and infrared": "6E′", "neither Raman nor infrared": "A1″ + 3A2′"}, "mean_electronic_permittivity": 7.14}, "structure": {"cell": {"a": 8.471, "c": 6.382}, "sites": [["Ba", "3f", 0.3006, 0, 0], ["Ba", "3g", 0.6375, 0, 0.5], ["P", "2e", 0, 0, 0.3252], ["P", "4h", "1/3", "2/3", 0.1799]], "relaxed_in": "r²SCAN+rVV10", "starting_structure": "a calculated one from the Open Quantum Materials Database"}, "ground_state": {"method": "r²SCAN+rVV10", "program": "dft", "energy_above_hull_meV_per_atom": 3, "magnetic_order": "none"}, "notes_on_the_results": {"notes": ["For the three strongest lines, the sites with at least 15% of the kinetic energy are: Ba2 (47%) and Ba1 (45%) in the E″ line at 73 cm⁻¹; Ba2 (73%) and Ba1 (27%) in the A1′ line at 84 cm⁻¹; P1 (92%) in the E″ line at 138 cm⁻¹. An element's sites are numbered in the structure's order.", "With a least direct gap of only 0.84 eV in r²SCAN+rVV10, the Raman strengths are rough, and in our test a gap of 1.2 eV gave ZnO the wrong strongest line. They grow fast as a gap narrows, so any error in the gap shows in them, and a laser of 2.33 eV that is near the real gap, or above it, gives other strengths, by resonance.", "The remaining notes are on the crystal's structure and ground state.", "At its size, the gap in r²SCAN+rVV10 is typically 20 to 40% too narrow, by our tests, and can be under half the real one."]}, "run_times": {"this_property": ["r²SCAN+rVV10 finite-difference Γ-point phonons with their ground state (12 atoms, 80 k-points): 59 s on 16 vCPUs (AMD EPYC).", "r²SCAN DFPT permittivity and Born charges with their ground state (12 atoms, 80 k-points, further k-points of its own for the field's response): 26 s on 16 vCPUs (AMD EPYC).", "r²SCAN DFPT Raman tensors and χ⁽²⁾ with their ground state (12 atoms, 36 k-points, 288-point k-mesh for the density and further k-points of its own for the field's response): 5.9 min on 16 vCPUs (AMD EPYC).", "Together these used 1.9 vCPU-hours."]}}